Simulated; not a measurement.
{"formula": "Mn2FeSi", "space_group": "Pmmm", "property": "relaxed structure and formation energy", "method": {"name": "r²SCAN", "program": "dft", "known_error": "On magnetic metals in our tests, it missed measured formation enthalpies by 0.08 eV per atom and volumes by 2% on average. Its competing phases and elements may have used any of our builds. Put on one zero, their energies agreed within 0.13 meV per atom in nine of ten, but about one magnetic run in fifty ended in another state."}, "notes": ["A learned potential took the relaxation's first steps, and DFT finished it. No distortion of lower symmetry was looked for, except any that an order of spins or orbitals brings, so the crystal may be unstable against one.", "The hull is built from a list of measured and predicted phases of these elements, in the same method. Most of those were relaxed by a learned potential and then loosely by DFT, which in a few left the potential's cell as it was.", "In our tests the cohesive energies of 22 transition metals missed by 0.4 eV per atom on average, and a compound carries its elements' errors in proportion.", "The states at the Fermi level are averaged over about 0.1 eV.", "A label such as Mn1 counts that element's sites, in the structure's order.", "The formation energy is relative to antiferromagnetic δ-Mn (lower in r²SCAN than its usual form), ferromagnetic bcc Fe and diamond Si.", "r²SCAN puts the magnetic metals Cr, Fe and Co too low in energy beside many of their compounds, so one that has been made can seem unstable, most of all where that element is among its competing phases. In our tests, the formation energies of CoSb, Co₂P, Zr₂Co, HfCo₂, FeGe, FeSi and Cr₃Si lay about 0.1 to 0.2 eV per atom above measured ones, but those of Pt's alloys with Cr or Fe (CrPt₃, FePt, FePt₃ and Fe₃Pt) lay about as far below.", "r²SCAN can give a metal moments that are too large, or that the real one lacks, and can choose the wrong order.", "r²SCAN's large moments on Mn made several metals' volumes over 5% too large in our tests."], "caution": "Some of these results are doubtful; see the notes after them.", "values": {"formation_energy_eV_per_atom": -0.223, "energy_above_hull_meV_per_atom": 52, "cohesive_energy_eV_per_atom": 4.17, "band_gap_eV": 0.0, "states_at_fermi_level_per_eV_per_atom": 0.47, "unenhanced_sommerfeld_coefficient_mJ_per_K2_per_mol_of_atoms": 1.11, "density_g_per_cm3": 6.63, "volume_Å3_per_atom": 12.14, "magnetic_order": "antiferromagnetic", "kind_of_order_is_decided_in_this_method": true, "net_moment_μB_per_formula_unit": 0.0, "dimensions_of_bonding": 3, "is_polar": false, "nearest_neighbours_Å": {"Mn–Fe": 2.53, "Mn–Si": 2.53}, "neighbours": {"Mn1": "4 Fe at 2.53 Å, 4 Si at 2.59 Å and 4 Mn at 2.62 Å [cuboctahedron]", "Mn2": "4 Si at 2.53 Å, 4 Fe at 2.59 Å and 4 Mn at 2.62 Å [cuboctahedron]", "Fe": "8 Mn (4 at 2.53 and 4 at 2.59 Å) and 4 Si at 2.62 Å [cuboctahedron]", "Si": "8 Mn (4 at 2.53 and 4 at 2.59 Å) and 4 Fe at 2.62 Å [cuboctahedron]"}, "shortest_distances_of_other_pairs_Å": {"Fe–Fe": 3.53, "Si–Si": 3.53}, "lowest_mixture_of_other_formulas": [{"formula": "Mn3Si", "space_group": "I4/mmm", "share_of_atoms": 0.529, "formation_energy_eV_per_atom": -0.283, "structure_is_from": "our own calculations"}, {"formula": "MnFeSi", "space_group": "Pnma", "share_of_atoms": 0.309, "formation_energy_eV_per_atom": -0.352, "structure_is_by_analogy": true}, {"formula": "Fe10Si", "space_group": "C2/m", "share_of_atoms": 0.162, "formation_energy_eV_per_atom": -0.097, "structure_is_by_analogy": true}], "energy_above_that_mixture_meV_per_atom": 52}, "structure": {"cell": {"a": 3.627, "b": 3.794, "c": 3.528}, "sites": [["Mn", "1a", 0, 0, 0], ["Mn", "1f", 0.5, 0.5, 0], ["Fe", "1d", 0.5, 0, 0.5], ["Si", "1g", 0, 0.5, 0.5]], "relaxed_in": "r²SCAN", "before_relaxation": {"source": "a calculated one from the Alexandria database", "space_group": "Pmmm", "cell": {"a": 2.838, "b": 3.923, "c": 3.973}, "sites": [["Mn", "1a", 0, 0, 0], ["Mn", "1f", 0.5, 0.5, 0], ["Fe", "1d", 0.5, 0, 0.5], ["Si", "1g", 0, 0.5, 0.5]]}}, "notes_on_the_results": {"notes": ["The crystal's relaxation moved far from the starting structure.", "Another structure of this formula, one built by analogy in space group F-43m, lies 1 meV per atom above the crystal, which counts as a tie, and its volume is about 7% smaller.", "In its magnetic order, a distortion shifts atoms by up to 0.07 Å, which is averaged out in the structure that is given."]}, "run_times": {"relaxation_and_ground_state": ["The learned potential PET-OMat, first guess at the structure, which DFT may not use (4 atoms): 7 s on 4 vCPUs (Intel Xeon).", "r²SCAN single point, 2 runs (4 atoms, spin-polarised): 58 s (200 k-points) and 1.9 min (980 k-points, light settings) on 4 vCPUs (AMD EPYC).", "r²SCAN relaxation, 10 runs (spin-polarised): from 7 s (4 atoms, 784 k-points, 5 steps) to 33 s (8 atoms, 392 k-points, 12 steps) on 16 vCPUs (AMD EPYC), summing to 2.7 min.", "r²SCAN single point, 32 runs (spin-polarised, light settings): from 7 s (4 atoms, 882 k-points) to 25 s (8 atoms, 490 k-points) on 4 vCPUs (AMD EPYC), summing to 6.7 min.", "r²SCAN single point, 6 runs (8 atoms, spin-polarised): from 8 s (448 k-points, light settings) to 27 s (2,304 k-points) on 16 vCPUs (AMD EPYC), summing to 91 s.", "r²SCAN single point with band energies (8 atoms, 2,304 k-points, bands at 373 k-points, spin-polarised): 29 s on 16 vCPUs (AMD EPYC).", "Together these used 1.9 vCPU-hours."]}}